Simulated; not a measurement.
{"formula": "Rb3UCl6", "space_group": "P2_1/c", "property": "magnetic ordering temperature, exchange couplings and magnons", "method": {"name": "r²SCAN+U (U = 1 eV on uranium) fit to collinear orders' energies, with a classical Monte Carlo", "program": "The DFT code and UppASD 6.0.2", "known_error": "Our tests had too few crystals with such spins to give its error."}, "notes": ["These values belong to the calculated collinear order, which may well not be the real one, and another order would have others.", "The couplings are from the energies of collinear orders, with the relaxed crystal held. 13 runs were made, in cells of up to 40 atoms. The k-meshes have 8 to 18 points.", "The remaining notes are on the crystal's structure and ground state.", "The ground state's moments on uranium are the spins alone, without the orbital moments that spin–orbit coupling brings. The real moments on uranium, and their order, may be quite different, or they may vanish.", "In our tests on UO₂, CeO₂ and CeF₃, the gap in r²SCAN+U was about 1 to 3 eV too narrow (against the measured gaps in Chen and Kaltsoyannis, J. Phys. Chem. C 126, 11426, 2022; Lukens et al., Chemical Science, 2023; and Itoh et al., Journal of Luminescence, 2009).", "With spin–orbit coupling a gap in r²SCAN+U is usually too narrow, so it needn't be nearer the real one than the gap without.", "r²SCAN+U can choose the wrong magnetic order, or give one to a crystal that really has none."], "caution": "Some of these results are doubtful; see the notes after them.", "values": {"curie_temperature_K": null}, "structure": {"cell": {"a": 7.773, "b": 8.338, "c": 13.265, "beta": 123.41}, "sites": [["Rb", "2a", 0, 0, 0], ["Rb", "4e", 0.2119, 0.0733, 0.7409], ["U", "2d", 0.5, 0, 0.5], ["Cl", "4e", 0.1585, 0.1769, 0.4472], ["Cl", "4e", 0.2529, 0.7264, 0.4206], ["Cl", "4e", 0.4017, 0.0632, 0.2689]], "relaxed_in": "r²SCAN+U (U = 1 eV on uranium)", "starting_structure": "a calculated one from the Alexandria database"}, "ground_state": {"method": "r²SCAN+U", "program": "dft", "energy_above_hull_meV_per_atom": 20, "magnetic_order": "ferromagnetic", "kind_of_order_is_decided_in_this_method": false}, "notes_on_the_results": {"notes": ["Because of the f moments of U, none of the figures below is given as a value.", "They are fitted to E = −Σ J e·e over pairs of unit vectors, so a positive J favours parallel spins. There are 4 couplings, out to 8.3 Å, which take in those of longer bonds. The fit misses the energies by 0.00 meV per spin, where those energies span 0.01 meV per spin. The spins are U 3.0 μB, by the orders' net moments. Spin–orbit coupling is left out, and the functional describes the f moments of U badly, so what follows may be far from the truth.", "No coupling reaches 0.01 meV, so its spins are as good as free, and there are no values.", "The remaining notes are on the crystal's structure and ground state.", "The magnetic order is undecided, since the lowest states are too close to rank with confidence. The spins lie 7.8 Å or more apart and hardly couple, so they would be paramagnetic at all but the lowest temperatures."]}, "run_times": {"this_property": ["r²SCAN+U single point, 13 runs (spin-polarised): from 30 s (20 atoms, 18 k-points) to 97 s (40 atoms, 8 k-points) on 16 vCPUs, summing to 11 min."]}}